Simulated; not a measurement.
{"formula": "CuNiRhF6", "space_group": "P4_2nm", "property": "a calculation that gave no result", "of": {"calculation": "a fit to the energies of spin orders", "settings": {"transition": "Curie"}}, "method": {"name": "a fit to the energies of spin orders, for the crystal as relaxed in r²SCAN+U (U = 2.4 eV on Ni)", "program": "The DFT code for the ground state"}, "notes": ["The remaining notes are on the crystal's structure and ground state.", "r²SCAN+U can choose the wrong magnetic order, or give one to a crystal that really has none."], "caution": "The crystal's structure or ground state is in some doubt; see the notes after the results.", "structure": {"cell": {"a": 4.704, "c": 9.607}, "sites": [["Cu", "2a", 0, 0, 0], ["Ni", "2a", 0, 0, 0.3334], ["Rh", "2a", 0, 0, 0.667], ["F", "4c", 0.1939, 0.1939, 0.5005], ["F", "4c", 0.197, 0.197, 0.1717], ["F", "4c", 0.2007, 0.2007, 0.8299]], "relaxed_in": "r²SCAN+U (U = 2.4 eV on Ni)", "starting_structure": "a calculated one from the Alexandria database"}, "ground_state": {"method": "r²SCAN+U", "program": "dft", "energy_above_hull_meV_per_atom": 100, "magnetic_order": "ferrimagnetic"}, "notes_on_the_results": {"notes": ["The calculation in r²SCAN+U (U = 2.4 eV on Ni) gave no ordering temperature. The couplings were to be fitted to the energies of collinear orders. 12 runs were made, in cells of up to 36 atoms, of which 7 are left out, for moments that changed their sizes or directions. The k-meshes have 75 to 100 points. That leaves too few to fix the couplings, so there are no values. Spins that turn over or change size with their order don't follow a Heisenberg model.", "The remaining notes are on the crystal's structure and ground state.", "The crystal has moments on Cu, which has no U, and in our tests on such compounds so narrow a gap in r²SCAN+U was typically a seventh of HSE06's."]}, "run_times": {"this_calculation": ["r²SCAN+U single point, 7 runs (18 atoms, 100 k-points, spin-polarised): 36 to 75 s each on 4 vCPUs (AMD EPYC), summing to 6.1 min.", "r²SCAN+U single point, 5 runs (36 atoms, 75 k-points, spin-polarised): 24 to 41 s each on 16 vCPUs, summing to 2.9 min.", "Together these used 70 vCPU-minutes."]}}